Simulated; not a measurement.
{"formula": "KLi2AgBr4", "space_group": "I-42m", "property": "refractive index and optical absorption", "method": {"name": "r²SCAN+rVV10 by independent particles, moved to HSE06's gap, without excitons, local fields, phonons or spin–orbit coupling", "program": "dft", "known_error": "In our tests on 54 crystals with direct gaps over 1.2 eV, it missed the refractive index measured below the gap by 3% on average, while Abbe numbers were about a quarter too high, and absorption near the edge was often only half the measured."}, "notes": ["The onsets rest on HSE06's gap, which is too narrow in such halides, and leave out excitons, which lower a real edge and so take back part of that error. In our tests on five, that gap lay from 1.5 eV under the measured edge of absorption to 0.3 above it.", "The remaining notes are on the crystal's structure and ground state.", "r²SCAN+rVV10 puts Cu's and Ag's filled d levels too high, so such a compound's gap is typically 1 to 2 eV too narrow, and can close."], "caution": "Some of these results are doubtful; see the notes after them.", "structure": {"cell": {"a": 6.306, "c": 12.249}, "sites": [["K", "2a", 0, 0, 0], ["Li", "4d", 0, 0.5, 0.25], ["Ag", "2b", 0, 0, 0.5], ["Br", "8i", 0.2203, 0.2203, 0.3493]], "relaxed_in": "r²SCAN+rVV10", "starting_structure": "a calculated one from the Alexandria database"}, "values": {"refractive_index_at_long_wavelengths": 1.68, "electronic_permittivity": 2.83, "refractive_index_at_589_nm": 1.71, "refractive_index_at_589_nm_by_polarisation": {"across c": 1.7, "along c": 1.73}, "birefringence_at_long_wavelengths": 0.028, "birefringence_at_589_nm": 0.032, "abbe_number": 32, "onset_of_direct_absorption_at_1_per_μm_eV": 4.49, "onset_above_band_gap_eV": 0.03, "onset_of_direct_absorption_at_10_per_μm_eV": 5.51, "direct_absorption_at_589_nm_per_μm": 0, "efficiency_of_an_ideal_solar_cell_0.5_μm_thick_by_direct_absorption_percent": 0.0}, "ground_state": {"method": "r²SCAN+rVV10", "program": "dft", "energy_above_hull_meV_per_atom": 90, "magnetic_order": "none"}, "notes_on_the_results": {"notes": ["Every transition is moved up by 0.89 eV, which makes the least direct gap 4.45 eV, as in HSE06. That is also its band gap.", "The transition across r²SCAN+rVV10's least direct gap, at Γ, is allowed: its Kane energy 2|p|²/m is 2.01 eV, as a mean over polarisations (3.0 across c and 0.00 along c). That is summed over the 2 transitions within about 0.03 eV of the lowest.", "Some polarisation reaches 1 per μm at 4.47 eV, and at 4.84 eV all of them do, a spread of 0.37 eV. By axis, it is first reached at 4.47 eV across c and 4.84 eV along c.", "Up to 11 eV, the mean ε₂, smoothed by 0.1 eV, has peaks of 1.4 at 5.9 eV, 3.9 at 8.7 eV and 3.8 at 9.9 eV.", "Spin–orbit coupling, which is left out, narrows the band gap by 0.07 eV, and may move the onsets by as much.", "The remaining notes are on the crystal's structure and ground state.", "Started from a learned potential's guess instead, DFT relaxes the crystal into another form, with space group I-42m and 27.03 Å³ per atom, which is 21 meV per atom lower, and which the energy above the hull doesn't count."]}, "run_times": {"this_property": ["HSE06 single point with band energies (8 atoms, 3×3×3 k-mesh, bands at 4 k-points): 14 s on 16 vCPUs (Intel Xeon).", "r²SCAN+rVV10 single point with independent-particle optics (8 atoms, 75 k-points, 75 bands, k·p interpolation between the k-points): 47 s on 4 vCPUs (Intel Xeon).", "r²SCAN+rVV10 single point with independent-particle optics (8 atoms, 75 k-points, 1 k-point for the optics, 21 empty bands): 38 s on 4 vCPUs (Intel Xeon).", "Together these used 9.4 vCPU-minutes."]}}